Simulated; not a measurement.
{"formula": "ThO2", "space_group": "Fm-3m", "property": "the band gap in LAK, TASK, mTASK or HLE17, semilocal stand-ins for a hybrid", "method": {"name": "a meta-GGA made for gaps, starting from the crystal as relaxed in r²SCAN", "program": "VASP 6.6.1", "settings": {"functional": "mTASK"}, "run_in": "mTASK", "in_general": "Each meta-GGA is self-consistent on the ground state's structure and magnetic order, without spin–orbit coupling. Against measured gaps, our mean signed errors for s–p semiconductors and for insulators over 4.5 eV were: TASK +0.1 and −0.5 eV, mTASK +0.4 and +0.5, LAK −0.2 and −2.4, HLE17 −0.3 and −1.7, and r²SCAN −0.6 and −2.5. All were low for oxides with empty d shells, and TASK averaged −0.7 in oxides and fluorides. VASP gives the levels, and our own scripts find the band edges. Any check in GPAW calls Libxc through a wrapper of our own for LAK and HLE17, and makes some of its PAW files afresh."}, "values": {"band_gap_in_mTASK_in_eV": 6.09, "excess_of_the_least_direct_gap_over_the_band_gap_in_mTASK_in_eV": 0.09}, "structure": {"cell": {"a": 5.602}, "sites": [["Th", "4a", 0, 0, 0], ["O", "8c", 0.25, 0.25, 0.25]], "relaxed_in": "r²SCAN", "starting_structure": "a measured one from the Crystallography Open Database"}, "notes_on_the_results": {"notes": ["Band gap in mTASK, by VASP, on the structure that r²SCAN gave: 6.09 eV, indirect, from a point near k = (0.52, 0.52, 0) to a point near k = (0.67, 0.67, 0). At their nearest, the two edges' k-points lie 0.23 Å⁻¹ apart. The least direct gap is 6.17 eV, at a point near k = (0.6, 0.6, 0). Here k is in the reciprocal axes of the conventional cell.", "Band gap in r²SCAN itself, by our DFT code in the ground state: 4.91 eV, indirect, from a point near k = (0.52, 0.52, 0) to a point near k = (0.66, 0.66, 0)."]}, "run_times": {"this_calculation": ["VASP, mTASK ground state and band-edge search (3 atoms, 6×6×6 k-mesh): 34 s on 16 vCPUs (AMD EPYC)."]}}